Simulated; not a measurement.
{"formula": "LuTaO4", "space_group": "I4_1/a", "property": "point defect", "of": {"defect": "F on O's site"}, "method": {"name": "r²SCAN supercell at one k-point, searched from several starting structures in PBEsol, corrected for its size, and set against HSE06's band edges", "program": "VASP 6.6.1, with our DFT code for the band edges and the permittivity, and pydefect 0.10.1 for the correction"}, "notes": ["Charges from +1 to −3 were calculated, in a supercell of 60 atoms whose images lie 9.7 Å apart. There, at one mean-value k-point, away from Γ, VASP relaxed 19 defect structures with PBEsol, and then, with r²SCAN, the best at each charge that the defect held. A relaxation stops, often at its first step in the second functional, once it is predicted to gain under 4 meV more in the first or 8 meV in the second, and that gain is counted. One that runs out of steps may have up to 50 meV left. The size correction (after Kumagai and Oba) uses a static permittivity of 16 to 25 by axis.", "Only the nearest neighbours are listed, so longer bonds may be left out. In such a compound of Ta, HSE06's gap may be too wide as well as too narrow, and the levels' depths err with it. The edges' error also passes into the formation energies of charged states, and of those with a shallow or localised carrier.", "The remaining notes are on the crystal's structure and ground state.", "In a wide-gap oxide of Ti, V, Nb, Ta, Mo or W, the gap in r²SCAN is typically 0 to 15% below the measured edge of absorption, by our tests."], "caution": "Some of these results are doubtful; see the notes after them.", "values": {"host_band_gap_eV": 6.01, "stable_charges": null, "transition_levels": [{"charges": "+1/0", "above_valence_band_eV": 4.84, "below_conduction_band_eV": 1.17}, {"charges": "0/-1", "above_valence_band_eV": null, "below_conduction_band_eV": null}], "formation_energy_with_fermi_level_at_valence_band_top_eV": {"+1": -3.36, "0": 1.49, "-1": null}, "formation_energy_with_fermi_level_in_mid_gap_eV": -0.35, "growth_for_these_energies": {"favours_the_defect": "most", "chemical_potentials_from_elements_at_0_K_eV": {"F": -4.66, "O": -4.37}, "in_equilibrium_with": ["elemental Ta", "solid LuF₃ (structure by analogy)", "solid Ta₄O₅ (structure by analogy)"]}, "unpaired_electrons": {"+1": 0, "0": 1, "-1": 0}}, "structure": {"origin_choice": 2, "cell": {"a": 5.134, "c": 10.794}, "sites": [["Lu", "4a", 0, 0.25, 0.125], ["Ta", "4b", 0, 0.25, 0.625], ["O", "16f", 0.1848, 0.0007, 0.2834]], "relaxed_in": "r²SCAN", "starting_structure": "a guess, made by putting other elements into another crystal's structure, and relaxing or resizing it with learned potentials"}, "ground_state": {"method": "r²SCAN", "program": "our DFT code", "energy_above_hull_meV_per_atom": 14, "magnetic_order": "none"}, "notes_on_the_results": {"notes": ["Aligned by the mean electrostatic potential, HSE06's valence-band top lies 0.73 eV below r²SCAN's, and its conduction-band bottom 0.43 eV above r²SCAN's, whose gap is 4.85 eV with the supercell's settings. These values leave out spin–orbit coupling, which narrows the ground state's gap by 0.05 eV. Unless it is said below, a deep level stays put while those edges move, so its depth changes by that edge's shift.", "At a charge of +1, it has 1 Ta at 2.03 Å and 2 Lu at 2.32 to 2.49 Å, where O had 1 Ta at 1.88 Å and 2 Lu at 2.29 to 2.34 Å. At a charge of 0, with one unpaired electron and 87% of the atoms' spin on one Ta, it has 1 Ta at 2.08 Å and 2 Lu at 2.31 to 2.41 Å, where O had 1 Ta at 1.88 Å and 2 Lu at 2.29 to 2.34 Å. At a charge of −2, with one unpaired electron and 72% of the atoms' spin on two Ta, it has 1 Ta at 2.23 Å, 2 Lu at 2.31 to 2.67 Å and 1 O at 2.53 Å, where O had 1 Ta at 1.88 Å and 2 Lu at 2.29 to 2.34 Å, and lies 0.3 Å off the site. At a charge of −3, it has 2 Ta at 2.28 to 2.76 Å, 2 Lu at 2.31 to 2.67 Å and 5 O at 2.54 to 2.74 Å, where O had 2 Ta at 1.88 to 2.68 Å, 2 Lu at 2.29 to 2.34 Å and 5 O at 2.67 to 2.76 Å, and lies 0.3 Å off the site.", "The following capture's numbers are only for information, and aren't settled, since the energy of one of its two charges isn't. At a charge of −2 the defect can capture a hole from the valence-band top, which frees 4.76 eV. The atoms then move, by 2.7 amu^½ Å in mass-weighted distance, and give 0.83 eV to phonons, so the emission peaks at 3.93 eV. Of that relaxation, 0.24 eV is the correction for the cell's size, mostly for the ions' polarisation beyond it. The motion and its forces are only those within the cell. By the forces that set off that motion, the phonons' mean energy is 65 meV, and so the Huang–Rhys factor is 13. That makes the band 0.55 eV wide at half its height in the cold, and 0.59 eV at 300 K. The two states' parabolas cross 4.7 eV up, which is the classical barrier to capture without light. Any error in HSE06's gap passes into these energies. This capture is at the level (−1/−2), 4.76 eV above the valence-band top and 1.24 eV below the conduction-band bottom. That isn't among the levels above, since the state at a charge of −1 misses being stable by 0.25 eV where it comes nearest. In that state, it has 1 Ta at 2.18 Å, 2 Lu at 2.32 to 2.66 Å and 1 O at 2.53 Å, where O had 1 Ta at 1.88 Å and 2 Lu at 2.29 to 2.34 Å, and lies 0.3 Å off the site.", "At a charge of −3 at least one starting structure didn't settle, or rearranged the whole cell, and is left out.", "At a charge of −2, but for the move of the conduction-band bottom to HSE06's, electrons are bound hardly more deeply than in the perfect crystal, if at all, and may lie on the host. So that charge isn't counted. The closed shell at a charge of −1 came out unstable beside a stable open one, from whose structure it wasn't started. So a lower form or spin of it may have been missed, and its energy and levels aren't settled. Whether a charge more negative than −1 is stable isn't known, since that turns on an energy that this method can't give.", "These numbers aren't settled, and are only for information. The charges that came out stable are +1, 0, −2 and −3. With the Fermi level at the valence-band top, the formation energy came out at 6.76 eV at a charge of −1, 11.52 eV at −2 and 16.60 eV at −3. Counted from the valence-band top, the runs put the level (0/−2) at 5.02 eV and the level (−2/−3) at 5.08 eV.", "F₂ and O₂ are taken as no richer than at 1000 K and 1 bar, and all else is at 0 K. With the Fermi level less than 3.36 eV above the valence-band top its energy is below zero, so it would form until it had pushed the Fermi level back.", "The remaining notes are on the crystal's structure and ground state.", "The crystal lies 14 meV per atom above another structure of this formula, one from the Materials Project in space group P2/c."], "on_the_method": {"known_error": "Twenty donors' levels were 0.15 eV from measured ones on average, but the seven deeper than 0.1 eV were 0.4 off and the worst 1.4; formation energies were 0.5 eV off for Schottky and Frenkel pairs, nearly all in halides, and a like calculation of neutral oxygen vacancies was 0.8 eV off."}}, "run_times": {"this_property": ["Our DFT code, r²SCAN single point (12 atoms, 75 k-points): 9 s on 4 vCPUs (Intel Xeon).", "Our DFT code, HSE06 single point with band energies (12 atoms, 32 k-points, bands at 2 k-points): 15 s on 16 vCPUs (AMD EPYC).", "Our DFT code, r²SCAN single point with band energies (12 atoms, 128 k-points, bands at 4 k-points): 12 s on 4 vCPUs (Intel Xeon).", "Our DFT code, r²SCAN DFPT Γ-point phonons, permittivity and Born charges with their ground state (12 atoms, 75 k-points, further k-points of its own for the field's response): 17 s on 16 vCPUs (AMD EPYC).", "pydefect, finite-size charge corrections, 22 runs: 2 to 3 s each on 4 vCPUs, summing to 53 s.", "Its runs, timed or not, include those on the perfect crystal, and any on an element, but not those behind its hull of competing phases."]}}